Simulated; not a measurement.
{"material": "amorphous SiO₂/largely crystalline HfO₂ with an oxide layer of 75% Ra and 25% Dy", "family": "dipole layers between amorphous silica and largely crystalline hafnia", "design": {"dopant": "Ra", "codopant": "Dy", "share": 25}, "added_cations_1e14_per_cm2": {"Dy": 1.81, "Ra": 5.44}, "method": "Learned potentials made this structure. NEP89 quenched the two films, and PET-MAD relaxed them, and then, with every mass set to 25 u, melted the middle of the stack at 5000 K, held it at 3200 K for 4.5 ps, cooled it to 1400 K in 9 ps and then to 100 K, and relaxed it. r²SCAN in our DFT code at 500 eV (PAW, Γ point, dipole correction) then relaxed it for up to 12 steps, towards 0.12 eV/Å. Atoms tagged 0 stayed where the potentials put them, and those tagged 2 moved as one body. The undoped stacks' and crystalline oxides' values were calculated beforehand in our DFT code, with the same PAW files. A threshold shift is the vacuum step of a blank, which is the same stack with a layer of HfO₂, less this stack's. The learned potential is poor for open 4f shells, so it melted Y in place of Dy, and only the DFT relaxation tells the two apart. There Dy is trivalent, with its 4f electrons held in the core, so their levels are left out of the gap.", "check_against_measurements": "This method missed its check: for six elements, differences between mean shifts were 0.32 V off, where 0.25 was allowed and predicting no change gives 0.44. That supports a large change's direction, and not its size. The other quantities are unchecked. Measured with Dy alone, in other stacks: about −0.25 V from a 1 nm cap, of which an unknown share reached the interface (Van Elshocht et al., Journal of Vacuum Science and Technology B 27, 209, 2009). No measured shift was compared for Ra.", "limits": "There is no silicon channel, gate metal or fixed charge, and the layer was put at the interface by hand. The potentials have no explicit long-range electrostatics. PET-MAD's energies favour large dipoles more than r²SCAN's do, so it probably exaggerates differences between layers. The slab's free faces can set its gap. The melt's height is fixed by an assumed volume for each oxide, which the added thickness mostly repeats.", "note": "This is one small glass. Its step scatters from glass to glass by 0.6 to 1.2 V, depending on the layer, so only the mean of many is a prediction. A state's shares are as our DFT code divides it among the atoms, and another division would give other shares.", "caution": "Some of these results are doubtful; see the notes after them.", "zero_of_the_shifts": "The blank only adds HfO₂ to HfO₂, which should shift nothing, yet its vacuum step lies 0.26 ± 0.05 V from that of the stack with no layer, for an unknown cause. So the zero of these shifts is unsure by about that much, and those from the blank were mostly more negative than the measured ones.", "threshold_shift_of_all_cells_V": {"mean": -1.025, "standard_error": 0.08, "cells": 124, "mean_from_the_stack_with_no_layer": -0.768}, "r2SCAN": {"vacuum_step_hafnia_less_silica_eV": 0.409, "slab_gap_eV": 2.269, "highest_filled_state_shares": {"O": 0.95, "Si": 0.0, "Hf": 0.03, "Ra": 0.02, "Dy": 0.0}, "lowest_empty_state_shares": {"O": 0.34, "Si": 0.61, "Hf": 0.0, "Ra": 0.0, "Dy": 0.05}, "threshold_shift_V": -2.27, "largest_force_left_eV_per_angstrom": 6.342, "dopants": {"Dy": {"effective_coordination_number": 4.31, "oxygen_bond_angstrom": 2.268, "share_of_its_oxygens_on_Si": 0.3, "share_of_its_oxygens_on_Hf": 0.7}, "Ra": {"effective_coordination_number": 7.04, "oxygen_bond_angstrom": 2.842, "share_of_its_oxygens_on_Si": 0.26, "share_of_its_oxygens_on_Hf": 0.82}}, "Si_O_Si_bridges": 43, "oxygens_on_one_Si": 8, "O_O_bonds": 1}, "structure_from_the_learned_potentials": {"cell_angstrom": [10.5, 10.5, 30.0], "elements": "O O O O Si O Si O O O O O Si O O Si Si Si O Si Si O O O Si O Si O O Si O O O Si O O O O O Si Si O O Si O O O O O Si Si O O O O O O Si Si O Si O O O Si Si O O Si O O Si O Hf Hf O O O O O O O O O O O O Hf O O Hf Hf O O O Hf Hf O O Hf O Hf Hf O Hf Hf Hf Hf O O Hf O Hf O O O O O O O O O O Hf O O O O Hf Hf Hf Hf O O O O Hf O Hf O O Hf O O O O Ra Ra Ra O O O Dy O O Ra Ra Ra O Dy O", "tags": "01001111001000010100011011110001001000001110110010001011111100011010110121211222221112211222122211121112112111222212111121112122211212222221211111111111111111111", "positions_angstrom": [[7.958, 3.794, 7.73], [6.268, 8.659, 10.134], [5.118, 6.359, 5.43], [9.864, 5.05, 6.179], [2.892, 9.764, 9.601], [0.509, 3.139, 9.683], [0.511, 6.172, 11.627], [3.197, 4.668, 14.798], [9.252, 0.925, 7.881], [0.346, 1.408, 5.748], [0.79, 6.672, 13.11], [6.62, 9.999, 7.744], [1.799, 3.466, 8.692], [5.679, 4.941, 7.518], [5.818, 0.955, 5.57], [3.82, 3.216, 15.321], [1.825, 1.175, 6.426], [2.935, 8.953, 12.574], [1.164, 7.209, 6.636], [4.845, 2.131, 6.121], [5.746, 4.946, 5.886], [6.17, 3.894, 9.817], [6.301, 3.544, 12.479], [1.703, 10.051, 6.431], [2.908, 2.082, 10.785], [4.56, 6.862, 10.146], [6.214, 7.024, 10.33], [7.396, 1.046, 16.538], [5.318, 7.782, 7.759], [0.31, 5.913, 7.21], [3.46, 8.271, 6.085], [10.412, 4.649, 11.715], [8.858, 8.914, 8.91], [5.643, 9.071, 8.692], [2.872, 8.913, 10.944], [2.117, 8.838, 8.51], [7.311, 4.863, 5.421], [4.976, 3.59, 5.369], [1.847, 2.175, 7.714], [2.095, 8.552, 6.911], [9.032, 7.332, 9.407], [3.619, 1.976, 14.196], [9.781, 2.053, 11.943], [9.296, 1.217, 6.251], [2.926, 2.744, 16.628], [3.11, 3.25, 9.632], [4.357, 10.012, 9.01], [9.771, 6.56, 8.236], [7.552, 6.678, 9.434], [6.4, 3.652, 8.202], [5.002, 7.804, 6.159], [8.697, 2.614, 5.675], [9.941, 7.146, 10.773], [8.28, 0.032, 5.702], [1.773, 2.588, 11.831], [6.011, 0.988, 13.669], [4.186, 4.853, 11.614], [0.295, 3.123, 11.298], [9.367, 10.437, 9.17], [1.967, 6.118, 10.821], [6.719, 10.214, 6.106], [3.318, 1.574, 5.848], [5.481, 2.404, 7.631], [4.231, 1.662, 11.586], [4.547, 1.118, 13.113], [8.514, 4.124, 6.233], [2.276, 0.715, 10.048], [6.064, 8.851, 5.482], [5.797, 4.475, 11.35], [4.019, 10.022, 13.125], [1.253, 4.799, 7.943], [3.521, 6.303, 11.296], [6.319, 2.378, 22.807], [9.609, 5.53, 16.612], [7.784, 2.376, 24.2], [1.222, 2.26, 18.958], [0.015, 4.116, 20.987], [1.066, 5.879, 22.81], [1.067, 9.383, 22.807], [1.069, 2.382, 22.817], [9.042, 9.392, 22.609], [3.83, 7.632, 24.566], [10.245, 7.662, 20.898], [5.958, 8.982, 18.002], [3.643, 10.141, 19.112], [6.636, 4.124, 24.629], [3.794, 9.393, 22.61], [1.9, 4.073, 17.865], [8.138, 0.981, 20.43], [3.829, 4.13, 24.577], [5.206, 7.627, 23.1], [7.789, 5.875, 24.199], [0.825, 6.556, 16.006], [1.392, 7.631, 24.619], [9.045, 2.379, 22.618], [5.2, 0.629, 23.099], [9.861, 2.35, 20.035], [9.757, 9.626, 18.572], [9.245, 2.073, 18.151], [10.45, 0.632, 23.102], [5.304, 0.672, 20.975], [8.723, 8.258, 14.616], [7.385, 2.64, 17.668], [6.642, 7.626, 24.625], [4.164, 5.511, 19.913], [9.219, 9.693, 20.463], [7.789, 9.38, 24.196], [6.598, 2.349, 20.612], [0.098, 0.667, 20.977], [7.081, 8.549, 15.645], [2.539, 5.879, 24.196], [6.316, 9.378, 22.81], [2.537, 2.38, 24.204], [9.076, 4.13, 24.573], [2.485, 6.696, 20.184], [1.385, 0.628, 24.628], [5.709, 2.195, 18.843], [7.508, 8.874, 19.876], [8.819, 6.284, 14.914], [5.372, 3.351, 15.73], [9.076, 0.628, 24.574], [8.908, 9.451, 13.033], [5.426, 4.087, 21.014], [0.738, 5.966, 20.48], [6.633, 0.629, 24.625], [0.349, 3.89, 16.499], [3.827, 0.632, 24.573], [1.388, 4.132, 24.631], [10.454, 7.631, 23.097], [8.071, 8.905, 17.574], [2.185, 6.417, 14.641], [10.453, 4.128, 23.105], [5.66, 5.711, 18.716], [9.043, 5.881, 22.613], [9.081, 7.632, 24.566], [3.796, 5.876, 22.613], [2.538, 9.383, 24.194], [3.794, 2.384, 22.618], [5.201, 4.125, 23.104], [3.301, 7.722, 15.512], [6.318, 5.874, 22.814], [5.357, 9.31, 19.895], [5.132, 7.558, 20.832], [0.349, 5.521, 18.595], [3.433, 7.309, 12.689], [1.498, 9.426, 13.085], [1.985, 8.046, 17.867], [5.591, 6.039, 16.234], [5.14, 10.439, 16.058], [3.018, 3.854, 19.699], [7.98, 4.24, 16.668], [9.609, 9.19, 16.049], [10.378, 10.404, 12.018], [6.478, 6.006, 11.557], [7.998, 3.492, 19.754], [7.836, 2.7, 14.022], [7.641, 6.114, 20.183], [0.364, 1.141, 16.586], [8.551, 7.016, 17.713], [3.344, 1.688, 19.962], [3.152, 5.626, 17.821]]}, "structure_after_r2SCAN": {"cell_angstrom": [10.5, 10.5, 30.0], "elements": "O O O O Si O Si O O O O O Si O O Si Si Si O Si Si O O O Si O Si O O Si O O O Si O O O O O Si Si O O Si O O O O O Si Si O O O O O O Si Si O Si O O O Si Si O O Si O O Si O Hf Hf O O O O O O O O O O O O Hf O O Hf Hf O O O Hf Hf O O Hf O Hf Hf O Hf Hf Hf Hf O O Hf O Hf O O O O O O O O O O Hf O O O O Hf Hf Hf Hf O O O O Hf O Hf O O Hf O O O O Ra Ra Ra O O O Dy O O Ra Ra Ra O Dy O", "tags": "01001111001000010100011011110001001000001110110010001011111100011010110121211222221112211222122211121112112111222212111121112122211212222221211111111111111111111", "positions_angstrom": [[7.958, 3.794, 7.73], [6.226, 8.629, 10.136], [5.118, 6.359, 5.43], [9.864, 5.05, 6.179], [2.87, 9.794, 9.594], [0.591, 3.094, 9.72], [0.588, 6.032, 11.564], [3.783, 4.222, 14.672], [9.252, 0.925, 7.881], [0.346, 1.408, 5.748], [0.962, 6.631, 12.996], [6.62, 9.999, 7.744], [1.799, 3.466, 8.692], [5.679, 4.941, 7.518], [5.818, 0.955, 5.57], [4.283, 2.702, 15.142], [1.825, 1.175, 6.426], [3.071, 8.826, 12.487], [1.164, 7.209, 6.636], [4.845, 2.131, 6.121], [5.746, 4.946, 5.886], [6.242, 3.881, 9.826], [6.437, 3.646, 12.561], [1.703, 10.051, 6.431], [3.149, 2.145, 10.677], [4.575, 6.746, 9.963], [6.204, 6.993, 10.268], [7.526, -0.225, 16.756], [5.318, 7.782, 7.759], [0.31, 5.913, 7.21], [3.46, 8.271, 6.085], [10.552, 4.492, 11.786], [8.858, 8.914, 8.91], [5.643, 9.071, 8.692], [2.45, 8.987, 10.942], [2.117, 8.838, 8.51], [7.311, 4.863, 5.421], [4.976, 3.59, 5.369], [1.847, 2.175, 7.714], [2.095, 8.552, 6.911], [9.037, 7.311, 9.416], [4.006, 1.591, 13.915], [10.219, 1.781, 11.955], [9.296, 1.217, 6.251], [3.35, 2.26, 16.409], [3.203, 3.302, 9.497], [4.357, 10.012, 9.01], [9.771, 6.56, 8.236], [7.55, 6.676, 9.392], [6.4, 3.652, 8.202], [5.002, 7.804, 6.159], [8.697, 2.614, 5.675], [9.959, 6.947, 10.739], [8.28, 0.032, 5.702], [2.109, 2.696, 11.79], [6.42, 0.701, 13.137], [4.248, 4.761, 11.539], [0.556, 3.009, 11.345], [9.563, 10.382, 9.113], [2.002, 5.946, 10.67], [6.719, 10.214, 6.106], [3.318, 1.574, 5.848], [5.481, 2.404, 7.631], [4.526, 1.65, 11.316], [4.93, 0.877, 12.743], [8.514, 4.124, 6.233], [2.39, 0.795, 10.012], [6.064, 8.851, 5.482], [5.886, 4.462, 11.371], [4.348, 9.798, 12.591], [1.253, 4.799, 7.943], [3.56, 6.16, 11.102], [6.368, 1.673, 22.199], [9.783, 4.969, 16.189], [7.833, 1.67, 23.592], [1.45, 1.696, 18.332], [-0.031, 3.412, 20.353], [1.115, 5.173, 22.202], [1.115, 8.678, 22.199], [1.118, 1.676, 22.208], [9.091, 8.686, 22.001], [3.879, 6.927, 23.958], [10.24, 6.926, 20.26], [6.01, 8.023, 17.363], [3.853, 9.637, 18.414], [6.685, 3.418, 24.021], [3.842, 8.687, 22.002], [1.996, 3.466, 17.42], [8.278, 0.349, 19.771], [3.877, 3.425, 23.968], [5.255, 6.921, 22.492], [7.838, 5.17, 23.59], [1.191, 5.888, 15.717], [1.44, 6.926, 24.011], [9.093, 1.674, 22.009], [5.249, -0.077, 22.491], [9.974, 1.666, 19.347], [9.931, 9.068, 18.018], [9.467, 1.507, 17.423], [10.499, -0.074, 22.494], [5.44, -0.003, 20.365], [9.184, 7.685, 14.087], [7.458, 1.885, 17.141], [6.69, 6.921, 24.017], [4.062, 4.979, 19.759], [9.347, 8.987, 19.876], [7.838, 8.675, 23.588], [6.762, 1.635, 20.093], [0.167, -0.006, 20.36], [7.456, 8.055, 14.946], [2.587, 5.173, 23.588], [6.365, 8.672, 22.202], [2.586, 1.674, 23.596], [9.125, 3.425, 23.965], [2.473, 6.245, 19.778], [1.433, -0.077, 24.02], [5.756, 1.568, 18.34], [7.574, 8.379, 19.23], [9.078, 5.664, 14.426], [5.854, 2.499, 15.58], [9.124, -0.078, 23.966], [9.37, 9.04, 12.608], [5.435, 3.384, 20.416], [0.819, 5.242, 19.955], [6.682, -0.077, 24.017], [0.626, 3.296, 15.971], [3.875, -0.074, 23.964], [1.437, 3.427, 24.023], [10.502, 6.926, 22.489], [8.175, 8.59, 16.939], [2.536, 5.899, 14.4], [10.501, 3.423, 22.497], [5.177, 4.795, 17.982], [9.092, 5.176, 22.005], [9.129, 6.927, 23.958], [3.845, 5.171, 22.005], [2.586, 8.678, 23.586], [3.842, 1.678, 22.01], [5.25, 3.42, 22.496], [3.557, 7.268, 15.158], [6.366, 5.169, 22.206], [5.489, 8.623, 19.204], [5.233, 6.844, 20.173], [0.549, 4.929, 18.03], [3.534, 7.212, 12.403], [1.867, 9.415, 13.34], [1.903, 7.702, 17.568], [6.196, 5.616, 15.536], [5.117, 9.723, 15.604], [2.752, 3.501, 19.501], [8.222, 3.64, 16.316], [9.962, 8.615, 15.54], [10.876, 10.148, 11.883], [6.459, 6.045, 11.539], [8.022, 2.79, 19.039], [8.197, 2.41, 13.689], [7.634, 5.467, 19.445], [0.784, 0.504, 15.973], [8.683, 6.512, 17.099], [3.7, 1.233, 19.296], [3.664, 5.065, 17.587]]}, "notes_on_the_results": {"known_limit": "Where our DFT code holds a lanthanide's 4f shell in the core, it uses pslibrary's PAW files with an added f projector. That projector was set by agreement with VASP, so a repeat in VASP isn't wholly independent. "}, "run_times": ["melt and quench of 2 cells with the learned potential PET-MAD, 64 runs (161 atoms): 2,037 to 5,938 s each on 4 vCPUs (AMD EPYC, Intel Xeon).", "r²SCAN relaxation in our DFT code, 127 runs (161 atoms): 320 to 2,757 s each on 16 vCPUs (AMD EPYC, Intel Xeon).", "HSE06 single point in our DFT code, 4 runs (161 atoms): 553 to 1,303 s each on 16 vCPUs (AMD EPYC, Intel Xeon)."]}